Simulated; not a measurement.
{"formula": "BaRuOF4", "space_group": "Pbcm", "property": "band gap", "method": {"name": "HSE06, without phonons or spin–orbit coupling", "program": "dft", "known_error": "In our one test on a magnet of a 4d or 5d metal HSE06's gap was about 2 eV wider than the measured one, and in 44 magnetic insulators of 3d metals it missed by 0.7 eV on average."}, "notes": ["Whether the gap is direct is judged in the zone of the magnetic cell, which is twice as large as the crystal's primitive cell and folds its bands.", "The remaining notes are on the crystal's structure and ground state.", "r²SCAN can choose the wrong magnetic order, or give one to a crystal that really has none."], "caution": "The crystal's structure or ground state is in some doubt; see the notes after the results.", "values": {"band_gap_eV": 2.02, "gap_type": "direct", "least_direct_gap_eV": 2.02}, "structure": {"cell": {"a": 5.092, "b": 13.908, "c": 5.58}, "sites": [["Ba", "4d", 0.2372, 0.0922, 0.25], ["Ru", "4d", 0.1803, 0.8244, 0.25], ["O", "4c", 0.9584, 0.25, 0], ["F", "4d", 0.1254, 0.413, 0.25], ["F", "4d", 0.4909, 0.2559, 0.25], ["F", "8e", 0.3161, 0.5804, 0.5079]], "relaxed_in": "r²SCAN", "starting_structure": "a guess, made by putting other elements into another crystal's structure, and relaxing or resizing it with learned potentials"}, "ground_state": {"method": "r²SCAN", "program": "dft", "energy_above_hull_meV_per_atom": 7, "band_gap_eV": 0.59, "magnetic_order": "antiferromagnetic"}, "notes_on_the_results": {"notes": ["The remaining notes are on the crystal's structure and ground state.", "In its magnetic order, a distortion strains the crystal by up to 0.5% and shifts atoms by up to 0.02 Å, which is averaged out in the structure that is given.", "The ground state leaves out spin–orbit coupling, which is strong on Ru, and can change or remove the moments, and with them the order and any gap."]}, "run_times": {"this_property": ["HSE06 single point with band energies (56 atoms, 8 k-points, bands at 5 k-points, spin-polarised): 94 s on 32 vCPUs (AMD EPYC)."]}}